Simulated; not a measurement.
{"formula": "Cu3NbS4", "space_group": "P-43m", "property": "cell", "units": {"volume": "Å³ per atom", "a": "Å"}, "notes": ["The measured volume is a single paper's, mostly at room temperature, and other papers' can differ from it by 1 or 2%.", "A calculated cell leaves out zero-point and thermal expansion, unless its method names them.", "The starting structure is a measured one from the Crystallography Open Database, with 8 atoms in the primitive cell.", "A method without structure_from relaxed the crystal itself. Its time sums all of its runs on this crystal, with any search of magnetic orders. A method with structure_from starts from that ground state, whose runs its time leaves out, and so does one with relaxed_again_from, which then relaxes the crystal by its own method. Runs on elements and free atoms, which many crystals share, are mostly left out too. Machines differ, so like runs' times can differ severalfold. K-points are counted before symmetry."], "calculated": {"the local density approximation": [{"method": "LDA", "program": "our DFT code", "values": {"volume": 19.13, "a": 5.349}, "vCPU_hours": 0.039, "longest_run": "Our DFT code, LDA single point with band energies (8 atoms, 54 k-points, bands at 36 k-points): 7 s on 4 vCPUs (AMD EPYC)"}], "GGAs": [{"method": "AM05", "program": "VASP 6.6.1", "values": {"volume": 20.21, "a": 5.448}}, {"method": "BLYP", "program": "our DFT code", "values": {"volume": 23.06, "a": 5.693}, "vCPU_hours": 0.057, "longest_run": "Our DFT code, BLYP single point (8 atoms, 54 k-points, spin-polarised): 13 s on 4 vCPUs (Intel Xeon)"}, {"method": "PBE", "program": "VASP 6.6.1", "values": {"volume": 21.29, "a": 5.543}}, {"method": "PBE", "program": "our DFT code", "values": {"volume": 21.27, "a": 5.541}, "vCPU_hours": 0.046, "longest_run": "Our DFT code, PBE single point (8 atoms, 54 k-points, spin-polarised): 10 s on 4 vCPUs (AMD EPYC)"}, {"method": "PBEsol", "program": "our DFT code", "values": {"volume": 19.93, "a": 5.422}, "vCPU_hours": 0.048, "longest_run": "Our DFT code, PBEsol single point (8 atoms, 54 k-points, spin-polarised): 13 s on 4 vCPUs (Intel Xeon)"}, {"method": "PBEsol", "program": "VASP 6.6.1", "values": {"volume": 19.96, "a": 5.425}}, {"method": "revPBE", "program": "our DFT code", "values": {"volume": 22.12, "a": 5.615}, "vCPU_hours": 0.048, "longest_run": "Our DFT code, revPBE single point (8 atoms, 54 k-points, spin-polarised): 11 s on 4 vCPUs (AMD EPYC)"}, {"method": "RPBE", "program": "our DFT code", "values": {"volume": 22.42, "a": 5.639}, "vCPU_hours": 0.06, "longest_run": "Our DFT code, RPBE single point (8 atoms, 54 k-points, spin-polarised): 15 s on 4 vCPUs (Intel Xeon)"}], "GGAs with dispersion forces": [{"method": "BEEF-vdW", "program": "VASP 6.6.1", "values": {"volume": 21.7, "a": 5.578}}, {"method": "optB86b-vdW", "program": "VASP 6.6.1", "values": {"volume": 20.33, "a": 5.459}}, {"method": "optB88-vdW", "program": "VASP 6.6.1", "values": {"volume": 20.79, "a": 5.5}}, {"method": "PBE+D3", "program": "our DFT code", "values": {"volume": 19.84, "a": 5.414}, "vCPU_hours": 0.042, "longest_run": "Our DFT code, PBE+D3 single point (8 atoms, 54 k-points, spin-polarised): 10 s on 4 vCPUs (AMD EPYC)"}, {"method": "rev-vdW-DF2", "program": "VASP 6.6.1", "values": {"volume": 20.44, "a": 5.469}}, {"method": "revPBE+D3", "program": "our DFT code", "values": {"volume": 19.15, "a": 5.351}, "vCPU_hours": 0.043, "longest_run": "Our DFT code, revPBE+D3 single point (8 atoms, 54 k-points, spin-polarised): 10 s on 4 vCPUs (AMD EPYC)"}, {"method": "rVV10", "program": "VASP 6.6.1", "values": {"volume": 21.0, "a": 5.518}}, {"method": "vdW-DF-cx", "program": "VASP 6.6.1", "values": {"volume": 20.04, "a": 5.432}}, {"method": "vdW-DF2", "program": "VASP 6.6.1", "values": {"volume": 23.1, "a": 5.696}}, {"method": "vdW-DF3-opt2", "program": "VASP 6.6.1", "values": {"volume": 20.31, "a": 5.457}}], "meta-GGAs": [{"method": "LAK", "program": "VASP 6.6.1", "values": {"volume": 21.89, "a": 5.595}}, {"method": "MS2", "program": "VASP 6.6.1", "values": {"volume": 20.4, "a": 5.465}}, {"method": "OFR2", "program": "VASP 6.6.1", "values": {"volume": 20.09, "a": 5.437}}, {"method": "revTPSS", "program": "VASP 6.6.1", "values": {"volume": 20.3, "a": 5.456}}, {"method": "r²SCAN", "program": "our DFT code", "values": {"volume": 20.63, "a": 5.485}, "vCPU_hours": 0.062, "longest_run": "Our DFT code, r²SCAN single point (8 atoms, 54 k-points, spin-polarised): 10 s on 4 vCPUs (AMD EPYC)"}, {"method": "r²SCAN", "program": "VASP 6.6.1", "values": {"volume": 20.58, "a": 5.481}}, {"method": "r²SCAN", "program": "ABINIT 10.8.3", "values": {"volume": 20.66, "a": 5.488}}, {"method": "r²SCAN+D3", "program": "our DFT code", "values": {"volume": 20.01, "a": 5.43}, "vCPU_hours": 0.061, "longest_run": "Our DFT code, r²SCAN+D3 single point (8 atoms, 54 k-points, spin-polarised): 17 s on 4 vCPUs (Intel Xeon)"}, {"method": "r²SCAN+D4", "program": "our DFT code", "values": {"volume": 20.23, "a": 5.45}, "vCPU_hours": 0.06, "longest_run": "Our DFT code, r²SCAN+D4 single point (8 atoms, 54 k-points, spin-polarised): 14 s on 4 vCPUs (AMD EPYC)"}, {"method": "r²SCAN+rVV10", "program": "our DFT code", "values": {"volume": 20.13, "a": 5.441}, "vCPU_hours": 0.048, "longest_run": "Our DFT code, r²SCAN+rVV10 single point with band energies (8 atoms, 54 k-points, bands at 36 k-points): 12 s on 4 vCPUs (Intel Xeon 6975P-C)"}, {"method": "r²SCAN-L", "program": "VASP 6.6.1", "values": {"volume": 20.83, "a": 5.503}}, {"method": "SCAN", "program": "VASP 6.6.1", "values": {"volume": 20.36, "a": 5.461}}], "hybrid functionals": [{"method": "B3LYP", "program": "our DFT code", "values": {"volume": 22.94, "a": 5.683}, "vCPU_hours": 0.3, "longest_run": "Our DFT code, B3LYP relaxation (8 atoms, 32 k-points, 5 steps): 39 s on 16 vCPUs (AMD EPYC)"}, {"method": "HSE06", "program": "our DFT code", "values": {"volume": 21.55, "a": 5.565}, "vCPU_hours": 0.31, "longest_run": "Our DFT code, HSE06 single point with band energies (8 atoms, 54 k-points, bands at 4 k-points): 27 s on 16 vCPUs (AMD EPYC)"}, {"method": "HSE06+D3", "program": "our DFT code", "values": {"volume": 19.81, "a": 5.411}, "vCPU_hours": 0.28, "longest_run": "Our DFT code, HSE06+D3 relaxation (8 atoms, 32 k-points, 5 steps): 37 s on 16 vCPUs (AMD EPYC)"}, {"method": "HSEsol", "program": "our DFT code", "values": {"volume": 20.52, "a": 5.476}, "vCPU_hours": 0.69, "longest_run": "Our DFT code, HSEsol relaxation (8 atoms, 32 k-points, 4 steps): 1.9 min on 16 vCPUs (AMD EPYC)"}, {"method": "PBE0", "program": "our DFT code", "values": {"volume": 21.5, "a": 5.561}, "vCPU_hours": 0.29, "longest_run": "Our DFT code, PBE0 relaxation (8 atoms, 32 k-points, 4 steps): 36 s on 16 vCPUs (AMD EPYC)"}, {"method": "r²SCAN0", "program": "our DFT code", "values": {"volume": 21.12, "a": 5.528}, "vCPU_hours": 0.24, "longest_run": "Our DFT code, r²SCAN0 relaxation (8 atoms, 32 k-points, 5 steps): 24 s on 16 vCPUs (AMD EPYC)"}, {"method": "r²SCANh", "program": "our DFT code", "values": {"volume": 20.78, "a": 5.498}, "vCPU_hours": 0.32, "longest_run": "Our DFT code, r²SCANh single point with band energies (8 atoms, 54 k-points, bands at 5 k-points): 44 s on 16 vCPUs (AMD EPYC)"}]}}